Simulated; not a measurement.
{"formula": "Y4C7", "space_group": "P2_1/c", "property": "surface energy and band edges", "of": {"face": "(0 1 0)", "termination": "Y, with Y at 0.52 Å and C at 0.83 Å beneath it as cut"}, "method": {"name": "r²SCAN on a slab, with HSE06 for the band edges that are marked so", "program": "dft", "known_error": "In our tests on ten faces, ionisation energies were on average 0.4 eV off in HSE06 and 0.8 in r²SCAN, and up to 1.1 and 1.7 too low (MgO), and seven faces' affinities 0.3 and 0.4 eV off on average, and up to 0.9 and 1.2; the surface energy is untested."}, "notes": ["The band edges given are the crystal's own.", "The surface stress is rough: in our test on one face of a metal, it went from 0.8 to 1.9 N/m with the mesh and the thickness.", "The Y–Y pairs were taken for bonds by their distances alone. Here those atoms are at most weakly bonded to each other, so those pairs are better read as contacts.", "The slab is bare and stoichiometric. A learned potential (PET-OMat) chose its cut and starting positions, from which r²SCAN relaxed it, with its middle held. A reconstruction may have been missed.", "The remaining notes are on the crystal's structure and ground state.", "In an intermetallic compound, boride, carbide or silicide of a transition metal, the gap in r²SCAN can be too wide as well as too narrow."], "caution": "Some of these results are doubtful; see the notes after them.", "values": {"surface_energy_J_per_m2": 1.89, "ionisation_energy_eV": 3.65, "electron_affinity_eV": 2.82, "ionisation_energy_hse06_eV": 3.73, "electron_affinity_hse06_eV": 2.55, "work_function_eV": 3.51, "gap_at_face_eV": 0.0, "tensile_surface_stress_averaged_over_directions_N_per_m": -0.6, "outer_atoms_move_out_from_slab_middle_A": {"Y": -0.18}}, "structure": {"cell": {"a": 3.708, "b": 12.607, "c": 13.778, "beta": 98.74}, "sites": [["Y", "4e", 0.1247, 0.0392, 0.3817], ["Y", "4e", 0.1326, 0.1959, 0.7896], ["Y", "4e", 0.2642, 0.7373, 0.4924], ["Y", "4e", 0.3008, 0.015, 0.1077], ["C", "4e", 0.1674, 0.6405, 0.3243], ["C", "4e", 0.2084, 0.1169, 0.95], ["C", "4e", 0.2456, 0.1101, 0.5484], ["C", "4e", 0.3033, 0.6515, 0.243], ["C", "4e", 0.3749, 0.671, 0.1521], ["C", "4e", 0.4099, 0.5837, 0.7714], ["C", "4e", 0.4147, 0.1043, 0.6396]], "relaxed_in": "r²SCAN", "starting_structure": "a calculated one from the Materials Project", "slab": {"atoms": 88, "thickness_A": 25.2, "surface_cell": {"a": 3.71, "b": 13.71, "gamma": 96.8}}}, "ground_state": {"method": "r²SCAN", "program": "dft", "energy_above_hull_meV_per_atom": 0, "magnetic_order": "none"}, "notes_on_the_results": {"notes": ["The face has states of its own at the Fermi level. Moments or a larger reconstruction could open a gap and lower the energy.", "HSE06 was run on a mesh that is coarse for a slab with no gap, so its band edges are less sure.", "The surface stress isn't converged with thickness: a thinner slab gives -0.3 N/m.", "The cut breaks 27.7 Y–C (2.46 to 2.76 Å) and 4.0 Y–Y (3.58 Å) bonds per nm², besides 7.9 Y–C (2.93 to 3.06 Å) contacts, for the two new faces together."]}, "run_times": {"this_property": ["The learned potential PET-OMat, first guess at the structure, which DFT may not use (44 atoms): 9 s on 4 vCPUs (AMD EPYC).", "The learned potential PET-OMat, screening and relaxations of candidate slabs, 4 runs: from 3.0 min (at most 128 atoms, 1 face) to 11 min (at most 200 atoms, 7 faces) on 16 vCPUs (AMD EPYC), summing to 25 min.", "r²SCAN relaxation in a fixed cell, 7 runs (cell with vacuum): from 36 s (44 atoms, 12 k-points, 9 steps) to 5.9 min (220 atoms, 4 k-points, 9 steps) on 16 vCPUs (AMD EPYC), summing to 16 min.", "r²SCAN single point, 12 runs: from 15 s (44 atoms, 10 k-points, cell with vacuum) to 4.9 min (88 atoms, 60 k-points, cell with vacuum) on 16 vCPUs, summing to 16 min.", "r²SCAN single point with band energies, 4 runs: from 10 s (44 atoms, 32 k-points, bands at 1 k-point) to 4.5 min (220 atoms, 9 k-points, bands at 12 k-points, cell with vacuum) on 16 vCPUs (AMD EPYC), summing to 6.6 min.", "HSE06 single point with band energies (44 atoms, 28 k-points, bands at 6 k-points): 2.2 min on 32 vCPUs (AMD EPYC).", "HSE06 single point, out of memory (132 atoms, 4 k-points, cell with vacuum): 47 s on 16 vCPUs (AMD EPYC).", "HSE06 single point, 2 runs (44 atoms, cell with vacuum): 23 min (10 k-points) and 25 min (12 k-points) on 16 vCPUs (AMD EPYC).", "Together these used 31 vCPU-hours.", "These runs were for 3 cuts of its faces together."]}}